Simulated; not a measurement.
{"series": "Core levels after adsorption of AlCl3 on the bare (100) faces of group IV", "what_changes": "the crystal", "about": "These values are gathered from the members' own records, and the series may have further members that aren't given here. A pair of members is compared in the methods that have both. The methods disagree on it if two put it in opposite orders, each by more than any stated margin, and it's otherwise too close to tell if one is within that margin. Signs are counted likewise. A percentage is null where the mean size is within the margin. Agreement between methods doesn't show that they're right.", "quantities": [{"quantity": "Al 2p3/2 binding energy from the clean face's vacuum level, in eV", "methods_and_checks": ["Plane-wave PAW DFT in VASP 6.6.1, as the difference of total energies with and without a core hole, corrected on a surface for the hole's periodic images. Each functional takes the same structure, which r²SCAN+rVV10 in our DFT code relaxed, mostly from a learned potential's proposal. Each element's binding energies are tied to one measured line, so the functionals' agreement on their size shows little, and it's their changes between members that test them. The runs have a frozen core, and on our test molecules r²SCAN's 2p shifts of Al, Si, P and S were on average 6 to 7% larger than all-electron PySCF's, by up to 0.6 eV, and some metals' were off by as large a share or more. A small shift whose initial- and final-state parts nearly cancel can be off by a larger one. A member with unlike atoms of an element gives the sort that its note names. Unless the quantity names an element, that atom can be of another element from one member to the next, as the one that binds comes first. Outside metals each face has its own zero, its vacuum level, so a change of binding energy between faces includes that of their potentials, and spectra wouldn't show it as it stands. Members can differ in their site and coverage, and their own records have the known errors."], "members": [{"member": "bare Si(100), with buckled dimers (p(2×2))", "note": "2p3/2 of Al in AlCl3, bonded to 3 Cl, and to Si of the surface; its sort is unchecked against measurements", "r²SCAN": 79.99, "HSE06": 79.96, "PBEsol": 79.72}, {"member": "bare Si₀.₅Ge₀.₅(100), with buckled dimers (p(2×2))", "note": "2p3/2 of Al in AlCl3, bonded to 3 Cl, and to Ge of the surface; its sort is unchecked against measurements", "r²SCAN": 79.42, "HSE06": 79.36, "PBEsol": 79.16}, {"member": "bare Ge(100), with buckled dimers (p(2×2))", "note": "2p3/2 of Al in AlCl3, bonded to 3 Cl, and to Ge of the surface; its sort is unchecked against measurements", "r²SCAN": 79.1, "HSE06": 79.04, "PBEsol": 78.87}], "agreement": {"margin": 0.1, "all methods": {"on_each_member's_sign": {"agree": 3, "disagree": 0}, "on_each_pair's_order": {"agree": 3, "disagree": 0}}, "HSE06 against r²SCAN": {"on_each_member's_sign": {"agree": 3, "disagree": 0}, "on_each_pair's_order": {"agree": 3, "disagree": 0}, "mean_difference": -0.05, "mean_absolute_difference_as_percent_of_the_mean_size": 0.1, "mean_absolute_difference_in_changes_between_members_as_percent_of_their_mean_size": 3.4}, "PBEsol against r²SCAN": {"on_each_member's_sign": {"agree": 3, "disagree": 0}, "on_each_pair's_order": {"agree": 3, "disagree": 0}, "mean_difference": -0.253, "mean_absolute_difference_as_percent_of_the_mean_size": 0.3, "mean_absolute_difference_in_changes_between_members_as_percent_of_their_mean_size": 4.5}}}, {"quantity": "shift from free AlCl3's Al bonded to 3 Cl, in eV", "methods_and_checks": ["Plane-wave PAW DFT in VASP 6.6.1, as the difference of total energies with and without a core hole, corrected on a surface for the hole's periodic images. Each functional takes the same structure, which r²SCAN+rVV10 in our DFT code relaxed, mostly from a learned potential's proposal. Each element's binding energies are tied to one measured line, so the functionals' agreement on their size shows little, and it's their changes between members that test them. The runs have a frozen core, and on our test molecules r²SCAN's 2p shifts of Al, Si, P and S were on average 6 to 7% larger than all-electron PySCF's, by up to 0.6 eV, and some metals' were off by as large a share or more. A small shift whose initial- and final-state parts nearly cancel can be off by a larger one. A member with unlike atoms of an element gives the sort that its note names. Unless the quantity names an element, that atom can be of another element from one member to the next, as the one that binds comes first. Outside metals each face has its own zero, its vacuum level, so a change of binding energy between faces includes that of their potentials, and spectra wouldn't show it as it stands. Members can differ in their site and coverage, and their own records have the known errors."], "members": [{"member": "bare Si(100), with buckled dimers (p(2×2))", "note": "2p3/2 of Al in AlCl3, bonded to 3 Cl, and to Si of the surface; counted from free AlCl3's Al bonded to 3 Cl; its sort is unchecked against measurements", "r²SCAN": -2.65, "HSE06": -2.68, "PBEsol": -2.69}, {"member": "bare Si₀.₅Ge₀.₅(100), with buckled dimers (p(2×2))", "note": "2p3/2 of Al in AlCl3, bonded to 3 Cl, and to Ge of the surface; counted from free AlCl3's Al bonded to 3 Cl; its sort is unchecked against measurements", "r²SCAN": -3.22, "HSE06": -3.28, "PBEsol": -3.25}, {"member": "bare Ge(100), with buckled dimers (p(2×2))", "note": "2p3/2 of Al in AlCl3, bonded to 3 Cl, and to Ge of the surface; counted from free AlCl3's Al bonded to 3 Cl; its sort is unchecked against measurements", "r²SCAN": -3.53, "HSE06": -3.6, "PBEsol": -3.54}], "agreement": {"margin": 0.1, "all methods": {"on_each_member's_sign": {"agree": 3, "disagree": 0}, "on_each_pair's_order": {"agree": 3, "disagree": 0}}, "HSE06 against r²SCAN": {"on_each_member's_sign": {"agree": 3, "disagree": 0}, "on_each_pair's_order": {"agree": 3, "disagree": 0}, "mean_difference": -0.0533, "mean_absolute_difference_as_percent_of_the_mean_size": 1.7, "mean_absolute_difference_in_changes_between_members_as_percent_of_their_mean_size": 4.5}, "PBEsol against r²SCAN": {"on_each_member's_sign": {"agree": 3, "disagree": 0}, "on_each_pair's_order": {"agree": 3, "disagree": 0}, "mean_difference": -0.0267, "mean_absolute_difference_as_percent_of_the_mean_size": 0.9, "mean_absolute_difference_in_changes_between_members_as_percent_of_their_mean_size": 3.4}}}, {"quantity": "Cl 2p3/2 binding energy from the clean face's vacuum level, in eV", "methods_and_checks": ["Plane-wave PAW DFT in VASP 6.6.1, as the difference of total energies with and without a core hole, corrected on a surface for the hole's periodic images. Each functional takes the same structure, which r²SCAN+rVV10 in our DFT code relaxed, mostly from a learned potential's proposal. Each element's binding energies are tied to one measured line, so the functionals' agreement on their size shows little, and it's their changes between members that test them. The runs have a frozen core, and on our test molecules r²SCAN's 2p shifts of Al, Si, P and S were on average 6 to 7% larger than all-electron PySCF's, by up to 0.6 eV, and some metals' were off by as large a share or more. A small shift whose initial- and final-state parts nearly cancel can be off by a larger one. A member with unlike atoms of an element gives the sort that its note names. Unless the quantity names an element, that atom can be of another element from one member to the next, as the one that binds comes first. Outside metals each face has its own zero, its vacuum level, so a change of binding energy between faces includes that of their potentials, and spectra wouldn't show it as it stands. Members can differ in their site and coverage, and their own records have the known errors."], "members": [{"member": "bare Si(100), with buckled dimers (p(2×2))", "note": "2p3/2 of Cl in AlCl3, bonded to Al, and to Si of the surface; its sort is unchecked against measurements", "r²SCAN": 204.88, "HSE06": 204.82, "PBEsol": 204.76}, {"member": "bare Si₀.₅Ge₀.₅(100), with buckled dimers (p(2×2))", "note": "2p3/2 of Cl in AlCl3, bonded to Al, and to Si of the surface; its sort is unchecked against measurements", "r²SCAN": 204.64, "HSE06": 204.57, "PBEsol": 204.52}, {"member": "bare Ge(100), with buckled dimers (p(2×2))", "note": "2p3/2 of Cl in AlCl3, bonded to Al, and to Ge of the surface; its sort is unchecked against measurements", "r²SCAN": 204.0, "HSE06": 203.95, "PBEsol": 203.94}], "agreement": {"margin": 0.1, "all methods": {"on_each_member's_sign": {"agree": 3, "disagree": 0}, "on_each_pair's_order": {"agree": 3, "disagree": 0}}, "HSE06 against r²SCAN": {"on_each_member's_sign": {"agree": 3, "disagree": 0}, "on_each_pair's_order": {"agree": 3, "disagree": 0}, "mean_difference": -0.06, "mean_absolute_difference_as_percent_of_the_mean_size": 0.0, "mean_absolute_difference_in_changes_between_members_as_percent_of_their_mean_size": 2.3}, "PBEsol against r²SCAN": {"on_each_member's_sign": {"agree": 3, "disagree": 0}, "on_each_pair's_order": {"agree": 3, "disagree": 0}, "mean_difference": -0.1, "mean_absolute_difference_as_percent_of_the_mean_size": 0.0, "mean_absolute_difference_in_changes_between_members_as_percent_of_their_mean_size": 6.8}}}, {"quantity": "shift from free AlCl3's Cl bonded to Al, in eV", "methods_and_checks": ["Plane-wave PAW DFT in VASP 6.6.1, as the difference of total energies with and without a core hole, corrected on a surface for the hole's periodic images. Each functional takes the same structure, which r²SCAN+rVV10 in our DFT code relaxed, mostly from a learned potential's proposal. Each element's binding energies are tied to one measured line, so the functionals' agreement on their size shows little, and it's their changes between members that test them. The runs have a frozen core, and on our test molecules r²SCAN's 2p shifts of Al, Si, P and S were on average 6 to 7% larger than all-electron PySCF's, by up to 0.6 eV, and some metals' were off by as large a share or more. A small shift whose initial- and final-state parts nearly cancel can be off by a larger one. A member with unlike atoms of an element gives the sort that its note names. Unless the quantity names an element, that atom can be of another element from one member to the next, as the one that binds comes first. Outside metals each face has its own zero, its vacuum level, so a change of binding energy between faces includes that of their potentials, and spectra wouldn't show it as it stands. Members can differ in their site and coverage, and their own records have the known errors."], "members": [{"member": "bare Si(100), with buckled dimers (p(2×2))", "note": "2p3/2 of Cl in AlCl3, bonded to Al, and to Si of the surface; counted from free AlCl3's Cl bonded to Al; its sort is unchecked against measurements", "r²SCAN": -1.55, "HSE06": -1.61, "PBEsol": -1.68}, {"member": "bare Si₀.₅Ge₀.₅(100), with buckled dimers (p(2×2))", "note": "2p3/2 of Cl in AlCl3, bonded to Al, and to Si of the surface; counted from free AlCl3's Cl bonded to Al; its sort is unchecked against measurements", "r²SCAN": -1.79, "HSE06": -1.86, "PBEsol": -1.92}, {"member": "bare Ge(100), with buckled dimers (p(2×2))", "note": "2p3/2 of Cl in AlCl3, bonded to Al, and to Ge of the surface; counted from free AlCl3's Cl bonded to Al; its sort is unchecked against measurements", "r²SCAN": -2.43, "HSE06": -2.48, "PBEsol": -2.5}], "agreement": {"margin": 0.1, "all methods": {"on_each_member's_sign": {"agree": 3, "disagree": 0}, "on_each_pair's_order": {"agree": 3, "disagree": 0}}, "HSE06 against r²SCAN": {"on_each_member's_sign": {"agree": 3, "disagree": 0}, "on_each_pair's_order": {"agree": 3, "disagree": 0}, "mean_difference": -0.06, "mean_absolute_difference_as_percent_of_the_mean_size": 3.1, "mean_absolute_difference_in_changes_between_members_as_percent_of_their_mean_size": 2.3}, "PBEsol against r²SCAN": {"on_each_member's_sign": {"agree": 3, "disagree": 0}, "on_each_pair's_order": {"agree": 3, "disagree": 0}, "mean_difference": -0.11, "mean_absolute_difference_as_percent_of_the_mean_size": 5.7, "mean_absolute_difference_in_changes_between_members_as_percent_of_their_mean_size": 6.8}}}, {"quantity": "shift from the substrate's own line, of a surface atom that the species has changed, in eV", "methods_and_checks": ["Plane-wave PAW DFT in VASP 6.6.1, as the difference of total energies with and without a core hole, corrected on a surface for the hole's periodic images. Each functional takes the same structure, which r²SCAN+rVV10 in our DFT code relaxed, mostly from a learned potential's proposal. Each element's binding energies are tied to one measured line, so the functionals' agreement on their size shows little, and it's their changes between members that test them. The runs have a frozen core, and on our test molecules r²SCAN's 2p shifts of Al, Si, P and S were on average 6 to 7% larger than all-electron PySCF's, by up to 0.6 eV, and some metals' were off by as large a share or more. A small shift whose initial- and final-state parts nearly cancel can be off by a larger one. A member with unlike atoms of an element gives the sort that its note names. Unless the quantity names an element, that atom can be of another element from one member to the next, as the one that binds comes first. Outside metals each face has its own zero, its vacuum level, so a change of binding energy between faces includes that of their potentials, and spectra wouldn't show it as it stands. Members can differ in their site and coverage, and their own records have the known errors."], "members": [{"member": "bare Si(100), with buckled dimers (p(2×2))", "note": "2p3/2 of surface Si bonded to 3 Si, and to Cl of the species; its sort is unchecked against measurements", "r²SCAN": 0.86, "HSE06": 0.94, "PBEsol": 0.78}, {"member": "bare Si₀.₅Ge₀.₅(100), with buckled dimers (p(2×2))", "note": "2p3/2 of surface Si bonded to Si and 2 Ge, and to Cl of the species; its sort is unchecked against measurements", "r²SCAN": 0.69, "HSE06": 0.75, "PBEsol": 0.63}, {"member": "bare Ge(100), with buckled dimers (p(2×2))", "note": "3d5/2 of surface Ge bonded to 3 Ge, and to Cl of the species; its sort is unchecked against measurements", "r²SCAN": 0.39, "HSE06": 0.46, "PBEsol": 0.34}], "agreement": {"margin": 0.1, "all methods": {"on_each_member's_sign": {"agree": 3, "disagree": 0}, "on_each_pair's_order": {"agree": 3, "disagree": 0}}, "HSE06 against r²SCAN": {"on_each_member's_sign": {"agree": 3, "disagree": 0}, "on_each_pair's_order": {"agree": 3, "disagree": 0}, "mean_difference": 0.07, "mean_absolute_difference_as_percent_of_the_mean_size": 10.8, "mean_absolute_difference_in_changes_between_members_as_percent_of_their_mean_size": 4.3}, "PBEsol against r²SCAN": {"on_each_member's_sign": {"agree": 3, "disagree": 0}, "on_each_pair's_order": {"agree": 3, "disagree": 0}, "mean_difference": -0.0633, "mean_absolute_difference_as_percent_of_the_mean_size": 9.8, "mean_absolute_difference_in_changes_between_members_as_percent_of_their_mean_size": 6.4}}}]}